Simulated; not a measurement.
{"formula": "BaRhTeO6", "space_group": "P312", "property": "a calculation that gave no result", "of": {"calculation": "spin-polarised G₀W₀", "settings": {"start": "r²SCAN"}}, "method": {"name": "spin-polarised G₀W₀, for the crystal as relaxed in r²SCAN", "program": "VASP 6.6.1"}, "notes": ["The remaining notes are on the crystal's structure and ground state.", "The magnetic orders were compared without spin–orbit coupling, which is strong on Rh, and can change which is lowest.", "r²SCAN can choose the wrong magnetic order, or give one to a crystal that really has none."], "caution": "The crystal's structure or ground state is in some doubt; see the notes after the results.", "structure": {"cell": {"a": 5.238, "c": 5.807}, "sites": [["Ba", "1a", 0, 0, 0], ["Rh", "1d", "1/3", "2/3", 0.5], ["Te", "1f", "2/3", "1/3", 0.5], ["O", "6l", 0.3844, 0.0073, 0.6891]], "relaxed_in": "r²SCAN", "starting_structure": "a calculated one from the Alexandria database"}, "ground_state": {"method": "r²SCAN", "program": "our DFT code", "energy_above_hull_meV_per_atom": 7, "magnetic_order": "antiferromagnetic", "kind_of_order_is_decided_in_this_method": false}, "notes_on_the_results": {"notes": ["In so large a cell the basis's effect is found with parallel spins, and with those r²SCAN+U left no gap.", "The remaining notes are on the crystal's structure and ground state.", "The magnetic order is undecided, since the lowest states are too close to rank with confidence.", "The gap depends on the order: in r²SCAN and on the same k-points, another state, with a net moment of 1.0 μB per formula unit, has a gap that is 0.19 eV narrower.", "In its magnetic order, a distortion strains the crystal by up to 0.8% and shifts atoms by up to 0.07 Å, which is averaged out in the structure that is given.", "Without a U, the gap in r²SCAN of a compound with moments on an open d shell can be several times too narrow."]}, "run_times": {"this_calculation": ["VASP, ground state for G₀W₀, unfinished, 2 runs (9 atoms, 3 k-points): 25 to 69 s each on 16 vCPUs (AMD EPYC)."]}}